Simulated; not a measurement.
{"material": "amorphous Sn₅₁Zn₁₈In₁₇Ga₁₄ oxide", "nominal_atomic_percent": {"Ga": 5.25, "In": 6.38, "O": 62.48, "Sn": 19.14, "Zn": 6.75}, "how_its_cells_were_made": "The learned potential PET-MAD-S 1.6 cooled 6 melts of about 102 atoms (starting temperature 3400 to 4100 K) at 76 to 89 K/ps, with its pressure corrected to DFT's, to 45% of their starting temperature, and then to 300 K in a few ps. VASP, in r²SCAN+rVV10 without spin, then relaxed each glass's atoms and volume at 0 K. Springs kept the hot anions from pairing. So fast a quench leaves more disorder than a real glass has, and the composition may really crystallise or unmix.", "cell": "Number 1 of 6. One cell's values scatter about the glass's.", "atoms_in_the_cell": {"Ga": 5, "In": 7, "O": 63, "Sn": 19, "Zn": 7}, "structure": {"method": "A learned potential's quench, last relaxed in r²SCAN+rVV10 by our DFT code.", "cubic_cell_side_angstrom": 10.782, "positions_angstrom": {"Ga": [[4.34, 8.41, 1.63], [2.99, 3.3, 5.73], [6.46, 5.98, 1.45], [5.72, 5.01, 6.66], [1.08, 3.04, 8.81]], "In": [[4.35, 5.87, 3.96], [8.25, 8.89, 0.47], [9.39, 8.94, 4.59], [4.57, 1.86, 8.33], [5.66, 0.26, 0.44], [0.8, 5.58, 4.57], [2.84, 9.43, 9.43]], "O": [[5.97, 10.5, 4.76], [10.73, 2.31, 10.29], [1.75, 4.74, 9.38], [5.19, 9.98, 2.3], [6.31, 0.68, 7.13], [1.58, 1.26, 8.61], [1.52, 10.32, 0.23], [9.73, 4.73, 5.26], [8.23, 4.93, 2.98], [9.61, 7.92, 6.46], [0.64, 1.57, 2.39], [2.28, 3.0, 0.59], [0.51, 1.13, 5.63], [5.88, 3.49, 7.65], [5.28, 5.77, 0.03], [3.47, 4.78, 2.48], [5.45, 7.18, 2.55], [4.28, 1.61, 1.75], [4.84, 3.03, 10.13], [2.95, 10.64, 4.13], [3.71, 8.03, 10.75], [8.63, 10.5, 5.99], [7.94, 3.66, 9.65], [1.4, 9.07, 5.93], [2.45, 6.74, 4.2], [7.7, 5.66, 6.9], [0.04, 9.82, 3.26], [9.22, 2.71, 1.48], [10.3, 4.95, 0.28], [7.03, 0.62, 9.65], [6.14, 4.15, 1.77], [9.5, 0.04, 0.42], [3.98, 0.39, 9.96], [8.82, 9.03, 9.18], [6.88, 8.81, 7.38], [7.13, 6.64, 9.33], [6.19, 8.89, 0.08], [0.05, 7.52, 0.82], [8.78, 1.68, 3.83], [8.24, 9.71, 2.54], [7.59, 7.79, 4.59], [6.22, 2.21, 4.03], [8.36, 2.65, 6.3], [4.73, 6.0, 8.1], [2.7, 8.6, 2.41], [6.18, 5.28, 4.87], [4.44, 8.33, 5.28], [3.7, 0.34, 6.98], [8.07, 6.91, 1.24], [10.15, 6.72, 8.62], [2.85, 3.3, 7.6], [0.41, 4.77, 2.64], [2.01, 7.26, 8.88], [3.85, 4.95, 5.9], [7.14, 1.5, 1.28], [1.36, 6.12, 6.62], [10.49, 3.57, 7.71], [0.89, 9.58, 8.44], [3.48, 2.27, 4.37], [9.35, 0.99, 8.62], [4.42, 8.76, 8.27], [1.3, 3.6, 5.08], [10.01, 6.96, 3.78]], "Sn": [[2.84, 5.45, 7.77], [5.13, 9.69, 6.6], [9.65, 0.5, 2.44], [0.62, 6.28, 10.07], [5.32, 7.45, 9.57], [10.33, 2.86, 5.86], [0.63, 7.85, 7.35], [8.44, 1.92, 10.43], [7.53, 2.99, 2.64], [4.2, 3.63, 1.12], [9.75, 6.05, 1.97], [0.42, 3.29, 1.29], [4.64, 0.83, 3.59], [7.38, 1.17, 5.37], [2.66, 8.69, 4.43], [7.92, 10.49, 8.03], [0.15, 0.28, 9.65], [8.14, 5.88, 4.83], [8.3, 7.37, 7.95]], "Zn": [[2.69, 1.1, 0.56], [6.52, 8.91, 3.46], [0.99, 9.02, 1.69], [1.64, 1.33, 4.04], [8.45, 3.9, 7.83], [1.73, 0.2, 6.83], [6.13, 4.4, 9.53]]}}, "density": {"method": "The volume that VASP's r²SCAN+rVV10 gave after the learned potential's quench.", "known_error": "It was 4% from the measured density (root mean square) in 45 oxide glasses and dense films.", "g_per_cm3": 6.46}, "thermal_conductivity": {"method": "Calculated by the harmonic theory of Allen and Feldman, in r²SCAN+rVV10 without spin, by our plane-wave PAW DFT code. That relaxed the cell's atoms again at its volume, to 0.003 eV/Å, and found its force constants by perturbation theory, at 500 eV and Γ. They were interpolated to 4×4×4 wavevectors, with the long-ranged forces of the Born charges. A mode's diffusivity sums its couplings to the others by the heat flux, and we gave that sum's delta function a Gaussian's standard deviation of 1.1 meV, which is four spacings of the lower half of the modes. The modes have Bose–Einstein statistics, and the structure is frozen at every temperature. Anharmonicity, the long free paths of sound waves, any electrons' heat and a film's interfaces are left out.", "known_error": "It usually reads low, and it failed its check on films. For about 55 bulk oxide glasses at room temperature, it gave a median 0.8 of the measured value, and 0.65 to 1.1 for eight in ten. About a quarter of those were measured as diffusivities, which we multiplied by our own heat capacities. For 19 oxide and nitride films the median was 0.8 too, but that range was 0.5 to 1.6, and it predicted the changes between one laboratory's films no better than assuming none. In–Zn and In–Ga–Zn oxides read 0.45 to 0.75, and no oxide of Hf or Zr could be checked. Other temperatures are nearly unchecked, and the cold values can be much lower still, as Si₃N₄'s was at 100 K.", "at_300_k_w_per_m_k": 0.856, "along_x_y_and_z_at_300_k_w_per_m_k": [0.868, 0.819, 0.881], "by_temperature_w_per_m_k": {"100 K": 0.467, "150 K": 0.621, "200 K": 0.728, "250 K": 0.803, "300 K": 0.856, "400 K": 0.921, "500 K": 0.956, "600 K": 0.977}}, "dielectric_response": {"method": "Perturbation theory in r²SCAN+rVV10 by our DFT code, on a shifted 2×2×2 mesh, with the ions' part from the harmonic modes at Γ. One soft mode can dominate that part in a cell.", "known_error": "These weren't themselves checked against measurements. In 356 oxide cells both constants were a median 2% above those of a method in VASP, whose static constant erred by about 25% against measured oxides. That one was 1.6 to 1.8 times too high for five of nine films with much La or Zr, and only 0.4 to 0.6 of the four highest measured constants, those of Nb₂O₅, SrTa₂O₆, LaLuO₃ and a bismuth borate.", "electronic_dielectric_constant": 4.28, "static_dielectric_constant": 15.3, "mean_born_charges_e": {"Ga": 3.01, "In": 3.41, "O": -2.08, "Sn": 4.03, "Zn": 2.25}}, "run_times": ["r²SCAN+rVV10 relaxation, perturbation theory with a field and Allen–Feldman sums in our DFT code (101 atoms): 653 s on 16 vCPUs (AMD EPYC)."]}